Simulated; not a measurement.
{"formula": "Tl2Ge2Se5", "space_group": "C2/c", "property": "spin–orbit splittings at the band edges", "method": {"name": "r²SCAN with spin–orbit coupling", "program": "dft", "known_error": "In our tests on 11 semiconductors with no atom heavier than tellurium, r²SCAN's split-off energies were typically 5% under the measured ones (in Carrier and Wei, arXiv:cond-mat/0403409), while its gaps are usually too narrow, and its spin splittings have had only one test against measurement (Sakano et al., arXiv:1205.3005)."}, "notes": ["The bands, and so the gap, were made self-consistent with spin–orbit coupling, with no atom moved.", "The crystal has an inversion, which with time reversal keeps every level twofold, so no band's spins are split.", "Coordinates of k are in the reciprocal axes of the conventional cell.", "The remaining notes are on the crystal's structure and ground state.", "The gap in r²SCAN+rVV10 is typically 20 to 30% too narrow, by our tests."], "values": {"r²SCAN_gap_without_the_coupling_eV": 1.71, "r²SCAN_gap_with_the_coupling_eV": 1.65, "valence_top_at": "near k = (0.17, 0, 0.29)", "conduction_bottom_at": "zone-boundary point k = (0.5, 0.5, 0)", "valence_spin_splitting_meV": 0, "valence_spin_splitting_coefficient_α_eV_Å": 0, "conduction_spin_splitting_meV": 0, "conduction_spin_splitting_coefficient_α_eV_Å": 0}, "measured": ["Measured on Tl2Ge2Se5 (monoclinic): band gap 2.0 eV."], "structure": {"cell": {"a": 15.604, "b": 15.494, "c": 9.002, "beta": 107.2}, "sites": [["Tl", "8f", 0.1397, 0.0601, 0.0962], ["Tl", "8f", 0.1727, 0.3685, 0.405], ["Ge", "8f", 0.068, 0.2022, 0.6104], ["Ge", "8f", 0.1079, 0.375, 0.913], ["Se", "4e", 0, 0.5307, 0.25], ["Se", "4e", 0, 0.8953, 0.25], ["Se", "8f", 0.0458, 0.2843, 0.0663], ["Se", "8f", 0.1209, 0.1225, 0.4431], ["Se", "8f", 0.1846, 0.287, 0.7739], ["Se", "8f", 0.217, 0.4568, 0.0834]], "relaxed_in": "r²SCAN+rVV10", "starting_structure": "a measured one from the Crystallography Open Database"}, "ground_state": {"method": "r²SCAN+rVV10", "program": "dft", "energy_above_hull_meV_per_atom": 0, "magnetic_order": "none"}, "notes_on_the_results": {"notes": ["Without the coupling, neither edge is a threefold level that lies clear of the other bands, so no split-off energy is given."]}, "run_times": {"this_property": ["r²SCAN single point, 2 runs (36 atoms): 33 s (12 k-points) and 1.9 min (45 k-points) on 4 vCPUs (Intel Xeon).", "r²SCAN single point with band energies (36 atoms, 12 k-points, bands at 32 k-points): 54 s on 16 vCPUs (Intel Xeon).", "r²SCAN single point with band energies (36 atoms, 12 k-points, bands at 46 k-points): 4 s on one H100 GPU.", "r²SCAN single point with band energies (36 atoms, 12 k-points, bands at 60 k-points): 4.7 min on 4 vCPUs (Intel Xeon Platinum 8488C).", "r²SCAN+SOC single point with band energies (36 atoms, 12 k-points, with a search for the band edges over many further k-points): 51 s on 16 vCPUs (AMD EPYC).", "Together these used 57 vCPU-minutes and 4 s of an H100."]}}